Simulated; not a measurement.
{"formula": "Sr2CuAu3As4", "space_group": "P-4m2", "property": "optical response and colour of a metal", "method": {"name": "r²SCAN", "program": "dft", "known_error": "In our tests on 21 metals, its reflectance near 633 nm missed the measured one by 4 percentage points in the median, but by 19 to 28 in copper, TiN and AuAl₂, and in an earlier test by 38 in VN."}, "notes": ["The spectrum is that of independent particles, without local fields or spin–orbit coupling. The free electrons' damping isn't calculated, but taken as 0.1 eV. The transitions between bands are smeared by 0.1 eV, and their lifetimes, which would smooth peaks and dips, are left out.", "A reflectance is a flat surface's at normal incidence, and the colour is that of its mirror reflection in daylight. They and ε are means over polarisations. The film is free-standing and has that mean ε, and the sunlight is AM1.5G. The sphere is far smaller than the wavelength, and a value for a range is a mean over photon energy.", "r²SCAN puts the filled d bands of Au too high, so any transitions from them begin too low, in a true metal by some tenths of an eV.", "The lowest plasmon is taken as the first energy at which ε₁ rises through zero with an ε₂ under 2, or under 5 if that zero is sharp. The strongest peak of energy loss can lie far higher. Over 8 eV ε₁ often grazes zero, so the plasmon can be many eV wide, and another zero could have counted. Its energy hasn't been tested against measurement."], "values": {"unscreened_plasma_energy_of_free_electrons_eV": 4.06, "least_unscreened_plasma_energy_over_polarisations_eV": 2.69, "polarisation_of_plasmon_and_onset": "across c", "lowest_plasmon_eV": 13.18, "interband_onset_eV": null, "reflectance_percent": {"450 nm": 43, "550 nm": 40, "633 nm": 40, "650 nm": 40}, "permittivity_at_633_nm": {"ε1": 6.4, "ε2": 12}, "interband_ε2": {"0.5 eV": 26, "0.75 eV": 22, "1 eV": 12, "1.25 eV": 14, "1.5 eV": 8.2, "2 eV": 12, "3 eV": 12, "5 eV": 7.8}, "colour_CIELAB": {"L*": 70, "a*": 2, "b*": -2, "C*": 3}, "sunlight_absorbed_by_an_opaque_piece_percent": 51, "daylight_through_a_10_nm_film_percent": 34, "width_of_hyperbolic_range_eV": 0.0, "absorption_of_a_small_sphere_in_water_um2_per_um3": {"400 to 700 nm": 16, "700 to 1350 nm": 8.5}, "mean_interband_ε2_from_800_to_2500_nm": 16}, "structure": {"cell": {"a": 4.432, "c": 10.885}, "sites": [["Sr", "2g", 0, 0.5, 0.2414], ["Cu", "1a", 0, 0, 0], ["Au", "1b", 0.5, 0.5, 0], ["Au", "2g", 0, 0.5, 0.6398], ["As", "1c", 0.5, 0.5, 0.5], ["As", "1d", 0, 0, 0.5], ["As", "2g", 0, 0.5, 0.8719]], "relaxed_in": "r²SCAN", "starting_structure": "a calculated one from the Alexandria database"}, "ground_state": {"method": "r²SCAN", "program": "dft", "energy_above_hull_meV_per_atom": 97, "magnetic_order": "none"}, "notes_on_the_results": {"notes": ["The free electrons' plasma energy is 4.06 eV (4.6 across c and 2.7 along c). The plasmon is given for light polarised across c, where the crystal conducts best. That polarisation's ε₁ first rises through zero at 1.76 eV, but with an ε₂ of 8.2 that is too damped to count as a plasmon. The lowest zero that is sharp, or has little loss, is the plasmon at 13.18 eV.", "Up to 8 eV, the mean ε₂ of the transitions between bands has a local peak of 13 at 2.7 eV. For light polarised across c, the ε₂ of the transitions between bands is already over 1 at 0.3 eV, the lowest energy that is looked at, so no onset is given. A clear window, in which it stays under 1 just above the plasmon, is looked for only where the plasmon lies under 5 eV.", "At 633 nm, by axis, ε is 2.3 + 8.9i across c and 15 + 19i along c. Depending on the polarisation, it reflects 36% across c and 48% along c, a contrast of 12 points.", "The absorption of a small sphere of it in water has no strong, clear peak between 0.5 and 5 eV, but rises to 61 μm² per μm³ by 5 eV. The sphere's plasmon needs ε₁ near −3.5 and a small ε₂.", "From 0.90 eV to 1.76 eV, ε₁ is negative for one polarisation and positive for another, and that is the widest of several such stretches. But to count as hyperbolic it has to be larger in size than ε₂ in both, and no such range is 0.05 eV wide. Within that stretch it comes nearest at 1.02 eV, where ε is −15 + 18i across c and 4.3 + 5.1i along c."]}, "run_times": {"this_property": ["r²SCAN single point with independent-particle optics (10 atoms, 294 k-points, 147-point k-mesh for the optics, 150 bands, k·p interpolation between the k-points): 69 s on 4 vCPUs (AMD EPYC)."]}}